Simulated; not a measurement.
{"formula": "La2MgTiO6", "space_group": "P2_1/c", "property": "the gap and the moments in a hybrid functional", "method": {"name": "a hybrid functional, starting from the crystal as relaxed in r²SCAN", "program": "dft", "settings": {"hybrid": "r2SCANh"}, "run_in": "r²SCANh", "as_run": ["The DFT code calculated the crystal as relaxed in r²SCAN, with no atom moved, in r²SCANh, which has 10% exact exchange at every range, with the rest of exchange and correlation from r²SCAN."], "in_general": "Bands and any moments are made self-consistent in the hybrid from the ground state's magnetic order, with atoms held and without spin–orbit coupling. The less a crystal screens, the more exact exchange it needs. In our tests against 125 nonmagnetic solids' measured gaps, HSE06 was mostly nearer where PBE0 gave under 5 eV, which averaged 0.5 too wide. PBE0 was nearer above. Beyond 6.5 eV both fell short. The DFT code gives the levels and the moments, and our own scripts find the band edges among them."}, "notes": ["The DFT code calculated the crystal as relaxed in r²SCAN, with no atom moved, in r²SCANh, which has 10% exact exchange at every range, with the rest of exchange and correlation from r²SCAN."], "structure": {"cell": {"a": 5.558, "b": 5.588, "c": 9.624, "beta": 125.19}, "sites": [["La", "4e", 0.2562, 0.0323, 0.7495], ["Mg", "2a", 0, 0, 0], ["Ti", "2d", 0.5, 0, 0.5], ["O", "4e", 0.1795, 0.0172, 0.257], ["O", "4e", 0.2632, 0.7084, 0.0403], ["O", "4e", 0.3342, 0.221, 0.042]], "relaxed_in": "r²SCAN", "starting_structure": "a measured one from the Crystallography Open Database"}, "values": {"band_gap_by_r²SCANh_in_eV": 4.61}, "notes_on_the_results": {"notes": ["Band gap (r²SCANh): 4.61 eV, direct, at Γ. r²SCAN's own gap is 3.68 eV, and direct."]}, "run_times": {"this_calculation": ["r²SCANh single point with band energies (20 atoms, 24 k-points, bands at 6 k-points): 99 s on 16 vCPUs (AMD EPYC)."]}}